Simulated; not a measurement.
{"formula": "Ba2IrPtGe", "space_group": "P4/nmm", "property": "optical response and colour of a metal", "method": {"name": "r²SCAN", "program": "dft", "known_error": "In our tests on 21 metals, its reflectance near 633 nm missed the measured one by 4 percentage points in the median, but by 19 to 28 in copper, TiN and AuAl₂, and in an earlier test by 38 in VN."}, "notes": ["The spectrum is that of independent particles, without local fields or spin–orbit coupling. The free electrons' damping isn't calculated, but taken as 0.1 eV. The transitions between bands are smeared by 0.1 eV, and their lifetimes, which would smooth peaks and dips, are left out.", "A reflectance is a flat surface's at normal incidence, and the colour is that of its mirror reflection in daylight. They and ε are means over polarisations. The film is free-standing and has that mean ε, and the sunlight is AM1.5G. The sphere is far smaller than the wavelength, and a value for a range is a mean over photon energy. The dip is the lowest clear local minimum from 390 to 750 nm, and its place is only rough.", "The lowest plasmon is taken as the first energy at which ε₁ rises through zero with an ε₂ under 2, or under 5 if that zero is sharp. The strongest peak of energy loss can lie far higher. Over 8 eV ε₁ often grazes zero, so the plasmon can be many eV wide, and another zero could have counted. Its energy hasn't been tested against measurement."], "structure": {"origin_choice": 2, "cell": {"a": 4.336, "c": 15.285}, "sites": [["Ba", "2c", 0.25, 0.25, 0.1786], ["Ba", "2c", 0.25, 0.25, 0.5957], ["Ir", "2a", 0.75, 0.25, 0], ["Pt", "2c", 0.25, 0.25, 0.3823], ["Ge", "2c", 0.25, 0.25, 0.9181]], "relaxed_in": "r²SCAN", "starting_structure": "a calculated one from the Alexandria database"}, "values": {"unscreened_plasma_energy_of_free_electrons_eV": 2.23, "least_unscreened_plasma_energy_over_polarisations_eV": 1.16, "polarisation_of_plasmon_and_onset": "across c", "lowest_plasmon_eV": 11.6, "interband_onset_eV": null, "reflectance_percent": {"450 nm": 34, "550 nm": 35, "633 nm": 34, "650 nm": 34}, "permittivity_at_633_nm": {"ε1": 6.9, "ε2": 9.6}, "dip_in_reflectance": {"wavelength_nm": 480, "reflectance_percent": 33}, "interband_ε2": {"0.5 eV": 26, "0.75 eV": 22, "1 eV": 12, "1.25 eV": 13, "1.5 eV": 12, "2 eV": 9.9, "3 eV": 14, "5 eV": 6.1}, "colour_CIELAB": {"L*": 66, "a*": 1, "b*": 0, "C*": 1}, "sunlight_absorbed_by_an_opaque_piece_percent": 60, "daylight_through_a_10_nm_film_percent": 40, "width_of_hyperbolic_range_eV": 0.0, "absorption_of_a_small_sphere_in_water_um2_per_um3": {"400 to 700 nm": 13, "700 to 1350 nm": 7.9}, "mean_interband_ε2_from_800_to_2500_nm": 16}, "ground_state": {"method": "r²SCAN", "program": "dft", "energy_above_hull_meV_per_atom": 28, "magnetic_order": "none"}, "notes_on_the_results": {"notes": ["The free electrons' plasma energy is 2.23 eV (2.6 across c and 1.2 along c). The plasmon is given for light polarised across c, where the crystal conducts best. That polarisation's ε₁ first rises through zero at 0.49 eV, but with an ε₂ of 25 that is too damped to count as a plasmon. The lowest zero that is sharp, or has little loss, is the plasmon at 11.60 eV.", "Up to 8 eV, the mean ε₂ of the transitions between bands has local peaks of 26 at 0.6 eV, 15 at 1.4 eV and 15 at 3.0 eV. For light polarised across c, the ε₂ of the transitions between bands is already over 1 at 0.3 eV, the lowest energy that is looked at, so no onset is given. A clear window, in which it stays under 1 just above the plasmon, is looked for only where the plasmon lies under 5 eV.", "At 633 nm, by axis, ε is 8.8 + 12i across c and 3.2 + 4.9i along c. Depending on the polarisation, it reflects 40% across c and 23% along c, a contrast of 16 points by the unrounded values.", "Between 0.5 and 5 eV, a small sphere of it in water absorbs with its most prominent peak at 1.80 eV, where its cross-section for each volume is 14 μm² per μm³ and ε is −0.08 + 5.7i for the polarisation that absorbs most. By 5 eV that cross-section has risen further, to 76. The sphere's plasmon needs ε₁ near −3.5 and a small ε₂.", "From 3.70 eV to 5.41 eV, ε₁ is negative for one polarisation and positive for another, and that is the widest of several such stretches. But to count as hyperbolic it has to be larger in size than ε₂ in both, and no such range is 0.05 eV wide. Within that stretch it comes nearest at 4.32 eV, where ε is −2.7 + 7.5i across c and 3.9 + 8.3i along c."]}, "run_times": {"this_property": ["r²SCAN single point with independent-particle optics (10 atoms, 196 k-points, 98-point k-mesh for the optics, 189 bands, k·p interpolation between the k-points): 85 s on 4 vCPUs (AMD EPYC)."]}}